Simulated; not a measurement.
{"formula": "Er3Al5O12", "space_group": "Ia-3d", "property": "sound speeds, the Debye temperature, and rough estimates of the thermal conductivity", "method": {"name": "Christoffel's equation for sound, starting from the crystal as relaxed in AM05", "program": "VASP 6.6.1", "run_in": "AM05", "by_quantity": ["Debye temperature, longitudinal speed of sound, transverse speed of sound: AM05, from the elastic constants"], "in_general": "The elastic constants, from strained cells in the ground state's own method, give the speeds and the Debye temperature. Cahill's model gives the conductivity of a glass, and Slack's formula a rough one for the crystal, with no scattering calculated and the anharmonicity guessed from Poisson's ratio. In our test on 51 measured crystals, with r²SCAN's elastic constants, Slack's was typically off by a factor of 2.6, either way. The ground state's own program gives the stresses. Our own scripts fit the elastic constants to them, and apply the published formulas.", "caveats": ["Our PAW files hold the 4f electrons of Er in the core, as those of a trivalent ion, so its 4f moments and levels are left out unless a method treats that shell by name."]}, "structure": {"cell": {"a": 11.939}, "sites": [["Er", "24c", 0.125, 0, 0.25], ["Al", "16a", 0, 0, 0], ["Al", "24d", 0.375, 0, 0.25], ["O", "96h", 0.0295, 0.0522, 0.6494]], "relaxed_in": "AM05", "starting_structure": "a measured one from the Crystallography Open Database"}, "values": {"longitudinal_sound_speed_of_a_polycrystal_in_km/s": 7.12, "shear_sound_speed_of_a_polycrystal_in_km/s": 4.1, "Debye_mean_of_the_sound_speeds_in_km/s": 4.55, "highest_sound_speed_in_any_direction_in_km/s": 7.15, "lowest_sound_speed_in_any_direction_in_km/s": 4.04, "acoustic_impedance_of_a_polycrystal_in_MRayl": 46.1, "Debye_temperature_from_the_elastic_constants_in_K": 616, "least_lattice_thermal_conductivity_at_300_K_by_Cahill's_model_in_W/(m_K)": 1.38, "lattice_thermal_conductivity_at_300_K_by_Slack's_formula_in_W/(m_K)": 5.4}, "notes_on_the_results": {"notes": ["Sound, from the elastic constants by VASP's AM05: in a polycrystal 7.12 km/s lengthwise and 4.10 in shear, from a bulk modulus of 183 GPa, a shear modulus of 109 GPa and a density of 6.47 g/cm³. Its acoustic impedance is 46.1 MRayl.", "The three waves' speeds in km/s are 7.08, 4.14 and 4.14 along a. Over all directions they range from 4.04 to 7.15.", "Debye temperature: 616 K, from a mean speed of 4.55 km/s, which is over the single crystal's directions and weights the slowest waves most.", "Cahill's model gives 1.38 W/(m K) at 300 K for the conductivity that its lattice would have as a glass, which is roughly the least that it could have.", "Slack's formula gives 5.4 W/(m K) at 300 K, for 80 atoms in the primitive cell and a Grüneisen parameter of 1.51, which is only guessed from Poisson's ratio, 0.25. No scattering of phonons was calculated."]}, "run_times": {"this_calculation": ["The learned potential PET-OMat, finite-difference Hessian to precondition DFT's relaxation, 2 runs (80 atoms): 20 to 24 s each on 4 vCPUs (AMD EPYC).", "VASP, AM05 relaxation in a fixed cell for the elastic constants, 2 runs (80 atoms, 3×3×3 k-mesh, 3 steps): 20 to 26 min each on 32 vCPUs (AMD EPYC).", "Together these used 24 vCPU-hours."]}}